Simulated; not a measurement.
{"formula": "Pr2NdPmN4", "space_group": "P2/m", "property": "relaxed structure and formation energy", "method": {"name": "r²SCAN", "program": "our DFT code", "known_error": "On compounds of trivalent lanthanides with 4f in the core in our tests, it missed measured volumes by 1.5% and five formation enthalpies by 0.1 eV per atom on average. Its competing phases and elements may have used any of our builds. Put on one zero, their energies agreed within 0.13 meV per atom in nine of ten, but about one magnetic run in fifty ended in another state."}, "notes": ["A learned potential took the relaxation's first steps, and DFT finished it. No distortion of lower symmetry was looked for, except any that an order of spins or orbitals brings, so the crystal may be unstable against one.", "The hull is built from a list of measured and predicted phases of these elements, in the same method. Most of those were relaxed by a learned potential and then loosely by DFT, which in a few left the potential's cell as it was.", "The density takes Pm's mass number as 145.", "A label such as Pr1 counts that element's sites, in the structure's order.", "Our list of phases has no other structure of this formula, so none was compared.", "Pr, Nd and Pm are calculated as trivalent, with their 4f electrons held in the core, so those moments and levels are left out. Their PAW files are pslibrary's, regenerated with an added f projector that was set by agreement with VASP.", "Holding 4f in the core leaves false steps in formation energy from one lanthanide to the next. The energy above the hull mostly cancels these steps. A frozen 4f shell overstates the lanthanides' contraction. In our r²SCAN tests against measured cells, insulators' volumes were typically 2% too large with Pr or Nd and 1 to 2% too small with Dy to Tm, against 0.5% too large with Y, La or Lu.", "Promethium has no stable isotope, so this crystal is radioactive."], "caution": "Some of these results are doubtful; see the notes after them.", "structure": {"cell": {"a": 6.335, "b": 3.657, "c": 6.336, "beta": 109.47}, "sites": [["Pr", "1a", 0, 0, 0], ["Pr", "1e", 0.5, 0.5, 0], ["Nd", "1f", 0, 0.5, 0.5], ["Pm", "1g", 0.5, 0, 0.5], ["N", "2m", 0.2499, 0, 0.7466], ["N", "2n", 0.2524, 0.5, 0.2541]], "relaxed_in": "r²SCAN", "before_relaxation": {"source": "a calculated one from the Alexandria database", "space_group": "P2/m", "cell": {"a": 6.341, "b": 3.664, "c": 6.342, "beta": 109.42}, "sites": [["Pr", "1a", 0, 0, 0], ["Pr", "1e", 0.5, 0.5, 0], ["Nd", "1f", 0, 0.5, 0.5], ["Pm", "1g", 0.5, 0, 0.5], ["N", "2m", 0.2501, 0, 0.7468], ["N", "2n", 0.2523, 0.5, 0.2539]]}}, "values": {"formation_energy_eV_per_atom": -1.563, "energy_above_hull_meV_per_atom": 3, "band_gap_eV": 0.11, "gap_is_direct": true, "least_direct_gap_eV": 0.11, "density_g_per_cm3": 7.52, "volume_Å3_per_atom": 17.3, "magnetic_order_without_4f_moments": "none", "dimensions_of_bonding": 3, "is_polar": false, "nearest_neighbours_Å": {"Pm–N": 2.57, "Nd–N": 2.58, "Pr–N": 2.6}, "neighbours": {"Pr1": "6 N at 2.60 Å, 6 Pr at 3.66 Å, 4 Nd at 3.66 Å and 2 Pm at 3.66 Å [PrN₆ octahedron]", "Pr2": "6 N at 2.60 Å, 6 Pr at 3.66 Å, 4 Pm at 3.66 Å and 2 Nd at 3.66 Å [PrN₆ octahedron]", "Nd": "6 N at 2.58 Å, 2 Nd at 3.66 Å, 4 Pm at 3.66 Å and 6 Pr at 3.66 Å [NdN₆ octahedron]", "Pm": "6 N at 2.57 Å, 2 Pm at 3.66 Å, 4 Nd at 3.66 Å and 6 Pr at 3.66 Å [PmN₆ octahedron]", "N1": "1 Pm at 2.57 Å, 2 Nd at 2.58 Å and 3 Pr at 2.60 Å", "N2": "2 Pm at 2.57 Å, 1 Nd at 2.58 Å and 3 Pr at 2.60 Å"}, "lowest_mixture_of_other_formulas": [{"formula": "PrN", "space_group": "Fm-3m", "share_of_atoms": 0.5, "formation_energy_eV_per_atom": -1.501, "structure_is_from": "the Materials Project"}, {"formula": "NdPmN2", "space_group": "R-3m", "share_of_atoms": 0.5, "formation_energy_eV_per_atom": -1.63, "structure_is_by_analogy": true}], "energy_above_that_mixture_meV_per_atom": 3}, "notes_on_the_results": {"notes": ["With a gap as narrow as this crystal's, r²SCAN can put the wrong valley lowest, as it does in Ge.", "Through its 6 N, Pr1 shares edges with 6 Pr, 4 Nd and 2 Pm, and corners with 6 Pm. Through its 6 N, Pr2 shares edges with 6 Pr, 2 Nd and 4 Pm, and corners with 6 Nd. Through its 6 N, Nd shares edges with 6 Pr, 2 Nd and 4 Pm, and corners with 6 Pr. Through its 6 N, Pm shares edges with 6 Pr, 4 Nd and 2 Pm, and corners with 6 Pr.", "The formation energy is relative to double hcp Pr, double hcp Nd, double hcp Pm and N₂ molecules.", "No moments survive from a start with parallel spins.", "The band gap is direct, at Γ. The conduction bands are as low at the zone-boundary point k = (0.5, 0.5, −0.5), to within 0.01 eV. Here k is in the reciprocal axes of the conventional cell.", "In r²SCAN, a gap as narrow as this crystal's is often half the real one, or less."]}, "run_times": {"relaxation_and_ground_state": ["The learned potential PET-OMat, first guess at the structure, which DFT may not use (8 atoms): 10 s on 4 vCPUs (AMD EPYC).", "Our DFT code, r²SCAN single point, 5 runs (8 atoms): from 8 s (96 k-points, light settings) to 14 s (288 k-points) on 4 vCPUs (Intel Xeon), summing to 55 s.", "Our DFT code, r²SCAN relaxation (8 atoms, 250 k-points, 6 steps): 10 s on 16 vCPUs (Intel Xeon).", "Our DFT code, r²SCAN single point with band energies (8 atoms, 144 k-points, bands at 265 k-points): 14 s on 16 vCPUs (Intel Xeon).", "Our DFT code, r²SCAN single point with band energies, 2 runs (8 atoms, 144 k-points): 11 s (bands at 30 k-points) and 21 s (bands at 39 k-points) on 4 vCPUs (Intel Xeon).", "Together these used 13 vCPU-minutes."]}}